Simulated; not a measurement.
{"formula": "V3Ir", "space_group": "Pm-3n", "property": "relaxed structure and ground state", "method": {"name": "PBE", "program": "dft", "in_general": "The crystal is relaxed with density functional theory in a plane-wave PAW code, using PBE, a GGA functional, with spin. DFT starts from a learned potential's guess (PET-MAD or PET-OMat) where that lies near the starting structure, and from the starting structure too where the guess goes far. A few collinear magnetic orders are tried wherever a moment survives, and the relaxation keeps the starting symmetry unless such an order lowers it. All this is at 0 K, for perfectly ordered crystals, without zero-point energy, spin–orbit coupling, a Hubbard U or long-range dispersion forces."}, "structure": {"cell": {"a": 4.782}, "sites": [["V", "6c", 0.25, 0, 0.5], ["Ir", "2a", 0, 0, 0]], "relaxed_in": "PBE", "starting_structure": "a measured one from the Crystallography Open Database", "before_relaxation": {"space_group": "Pm-3n", "cell": {"a": 4.786}, "sites": [["V", "6c", 0.25, 0, 0.5], ["Ir", "2a", 0, 0, 0]]}}, "values": {"volume_Å3_per_atom": 13.67, "density_g_per_cm3": 10.48, "formation_energy_eV_per_atom": -0.501, "band_gap_eV": 0.0, "magnetic_order": "none"}, "measured": ["Measured at an unlisted temperature: a = 4.786 Å (Giessen et al., Journal of the Less-Common Metals 13, 62, 1967; COD 1523683). The relaxed volume is 0.2% smaller."], "notes_on_the_results": {"notes": ["Relaxed V₃Ir: space group Pm-3n, 8 atoms in the primitive cell, 13.67 Å³ per atom, 10.48 g/cm³", "Neighbours: V has 10 V (2 at 2.39 and 8 at 2.93 Å) and 4 Ir at 2.67 Å. Ir has 12 V at 2.67 Å [icosahedron].", "Formation energy: −0.501 eV per atom, from bcc V (space group Im-3m) and fcc Ir (space group Fm-3m).", "Magnetism: no moments. No lower state came from starting with parallel or opposed spins.", "Band gap (PBE): none, so it is a metal. The density of states at the Fermi level, averaged over about 0.1 eV, is 0.59 per eV per atom."]}, "run_times": {"this_calculation": ["PBE single point, 9 runs: from 1 s (8 atoms, 500 k-points, light settings) to 1.8 min (16 atoms, 250 k-points, spin-polarised, light settings) on 4 vCPUs, summing to 3.7 min.", "PBE single point, 2 runs (16 atoms, spin-polarised, light settings): 9 s (6×6×6 k-mesh) and 10 s (250 k-points) on 16 vCPUs (AMD EPYC).", "PBE relaxation (8 atoms, 500 k-points, 5 steps): 10 s on 4 vCPUs (AMD EPYC).", "PBE single point with band energies, 2 runs (8 atoms, 500 k-points, bands at 85 k-points): 6 to 14 s each on 4 vCPUs.", "Together these used 22 vCPU-minutes."]}}